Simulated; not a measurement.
{"series": "Loss of NMe2 from Ge(NMe2)2Z2 as a radical, in the gas", "what_changes": "the ligand Z, which stays", "about": "These values are gathered from the members' own records, and the series may have further members that aren't given here. A pair of members is compared in the methods that have both. The methods disagree on it if two put it in opposite orders, each by more than any stated margin, and it's otherwise too close to tell if one is within that margin. Signs are counted likewise. A percentage is null where the mean size is within the margin. Agreement between methods doesn't show that they're right.", "quantities": [{"quantity": "the reaction's enthalpy at 298 K, in kJ/mol", "methods_and_checks": ["Single points, in Gaussian bases, on PBE0-D3(BJ) structures, with shared vibrational and spin–orbit terms. CCSD(T) is in a triple-zeta basis, with MP2's correction to quadruple zeta. A member may never have been made. The check that follows covers only the members that are marked as within it. On 36 measured main-group bond enthalpies (nearly all to H, halogens or alkyls, and none of them to Ga or In), ωB97M-V is off by a mean of 10 kJ/mol (3.1%), and passes the marks that were set beforehand."], "members": [{"member": "GeH2(NMe2)2 (Z = H)", "ωB97M-V": 290.3, "PBE0-D3(BJ)": 276.0, "r²SCAN-D4": 257.7, "ωB97M(2)": 302.7, "CCSD(T)": 302.7}, {"member": "GeMe2(NMe2)2 (Z = Me)", "ωB97M-V": 305.8, "PBE0-D3(BJ)": 289.9, "r²SCAN-D4": 272.1, "ωB97M(2)": 316.3, "CCSD(T)": 316.4}, {"member": "GeCl2(NMe2)2 (Z = Cl)", "ωB97M-V": 293.4, "PBE0-D3(BJ)": 274.5, "r²SCAN-D4": 253.1, "ωB97M(2)": 308.5, "CCSD(T)": 310.8}, {"member": "Ge(NH2)2(NMe2)2 (Z = NH2, amido)", "ωB97M-V": 306.4, "PBE0-D3(BJ)": 288.1, "r²SCAN-D4": 266.8, "ωB97M(2)": 318.0, "CCSD(T)": 320.1}, {"member": "Ge(NMe2)2(OH)2 (Z = OH, hydroxo)", "ωB97M-V": 304.4, "PBE0-D3(BJ)": 287.0, "r²SCAN-D4": 264.3, "ωB97M(2)": 316.0, "CCSD(T)": 320.4}, {"member": "Ge(NMe2)2(OiPr)2 (Z = OiPr, isopropoxo)", "ωB97M-V": 313.6, "PBE0-D3(BJ)": 295.1, "r²SCAN-D4": 270.6, "ωB97M(2)": 323.6, "CCSD(T)": 328.3}], "agreement": {"margin": 4.0, "all methods": {"on_each_member's_sign": {"agree": 6, "disagree": 0}, "on_each_pair's_order": {"agree": 9, "disagree": 1, "too_close_to_tell": 5}}, "PBE0-D3(BJ) against ωB97M-V": {"on_each_member's_sign": {"agree": 6, "disagree": 0}, "on_each_pair's_order": {"agree": 11, "disagree": 0, "too_close_to_tell": 4}, "mean_difference": -17.2, "mean_absolute_difference_as_percent_of_the_mean_size": 5.7, "mean_absolute_difference_in_changes_between_members_as_percent_of_their_mean_size": 20.2}, "r²SCAN-D4 against ωB97M-V": {"on_each_member's_sign": {"agree": 6, "disagree": 0}, "on_each_pair's_order": {"agree": 9, "disagree": 0, "too_close_to_tell": 6}, "mean_difference": -38.2, "mean_absolute_difference_as_percent_of_the_mean_size": 12.6, "mean_absolute_difference_in_changes_between_members_as_percent_of_their_mean_size": 46.1}, "ωB97M(2) against ωB97M-V": {"on_each_member's_sign": {"agree": 6, "disagree": 0}, "on_each_pair's_order": {"agree": 11, "disagree": 0, "too_close_to_tell": 4}, "mean_difference": 11.9, "mean_absolute_difference_as_percent_of_the_mean_size": 3.9, "mean_absolute_difference_in_changes_between_members_as_percent_of_their_mean_size": 19.9}, "CCSD(T) against ωB97M-V": {"on_each_member's_sign": {"agree": 6, "disagree": 0}, "on_each_pair's_order": {"agree": 11, "disagree": 0, "too_close_to_tell": 4}, "mean_difference": 14.1, "mean_absolute_difference_as_percent_of_the_mean_size": 4.7, "mean_absolute_difference_in_changes_between_members_as_percent_of_their_mean_size": 29.2}}}, {"quantity": "the length of the bond that breaks, in Å", "methods_and_checks": ["Relaxed in PBE0-D3(BJ), in the DFT code. On 33 measured gas-phase bond lengths, PBE0-D3(BJ) is off by a mean of 0.009 Å (0.5%), and passes the marks that were set beforehand."], "members": [{"member": "GeH2(NMe2)2 (Z = H)", "PBE0-D3(BJ)": 1.826}, {"member": "GeMe2(NMe2)2 (Z = Me)", "PBE0-D3(BJ)": 1.839}, {"member": "GeCl2(NMe2)2 (Z = Cl)", "PBE0-D3(BJ)": 1.802}, {"member": "Ge(NH2)2(NMe2)2 (Z = NH2, amido)", "PBE0-D3(BJ)": 1.826}, {"member": "Ge(NMe2)2(OH)2 (Z = OH, hydroxo)", "PBE0-D3(BJ)": 1.799}, {"member": "Ge(NMe2)2(OiPr)2 (Z = OiPr, isopropoxo)", "PBE0-D3(BJ)": 1.801}]}]}